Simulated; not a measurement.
{"formula": "FeSi", "space_group": "P2_13", "property": "relaxed structure and ground state", "method": {"name": "BEEF-vdW", "program": "VASP 6.6.1", "in_general": "The crystal is relaxed with density functional theory in VASP, a plane-wave PAW code, using BEEF-vdW, a nonlocal van der Waals functional that was trained on molecules, solids and surfaces, with spin. DFT starts from a learned potential's guess (PET-MAD or PET-OMat) where that lies near the starting structure, and from the starting structure too where the guess goes far. A few collinear magnetic orders are tried wherever a moment survives, and the relaxation keeps the starting symmetry unless such an order lowers it. All this is at 0 K, for perfectly ordered crystals, without zero-point energy, spin–orbit coupling or a Hubbard U. VASP gives the energies, forces and stresses, and our own optimiser moves the atoms and the cell, with the stress corrected for the finite cutoff."}, "structure": {"cell": {"a": 4.447}, "sites": [["Fe", "4a", 0.1132, 0.1132, 0.1132], ["Si", "4a", 0.4088, 0.4088, 0.4088]], "relaxed_in": "BEEF-vdW", "starting_structure": "a calculated one from the Materials Project", "before_relaxation": {"space_group": "P2_13", "cell": {"a": 4.402}, "sites": [["Fe", "4a", 0.1131, 0.1131, 0.1131], ["Si", "4a", 0.4087, 0.4087, 0.4087]]}}, "values": {"volume_Å3_per_atom": 10.99, "density_g_per_cm3": 6.34, "formation_energy_eV_per_atom": -0.437, "band_gap_eV": 0.17, "least_direct_gap_eV": 0.19, "magnetic_order": "none"}, "notes_on_the_results": {"notes": ["Relaxed FeSi: space group P2_13, 8 atoms in the primitive cell, 10.99 Å³ per atom, 6.34 g/cm³", "Neighbours: Fe has 7 Si (1 at 2.28, 3 at 2.31 and 3 at 2.50 Å) and 6 Fe at 2.73 Å. Si has 7 Fe (1 at 2.28, 3 at 2.31 and 3 at 2.50 Å). The shortest Si–Si distance is 2.76 Å.", "Formation energy: −0.437 eV per atom, from ferromagnetic bcc Fe (space group Im-3m) and Si (space group Fd-3m).", "Magnetism: no moments.", "This is the lowest state found from 15 collinear starts. On the structure relaxed from parallel spins, rougher runs with fewer k-points give the states these energies in meV per Fe: no moments, −8.1; parallel (1.0 μB on Fe), 0. With each relaxed and with the full k-points, this state lies 21 meV per Fe below parallel spins.", "Band gap (BEEF-vdW): 0.17 eV, indirect, from a point near k = (0.29, 0.07, 0.07) to a point near k = (0.37, 0.01, 0.17). At their nearest, the two edges' k-points lie 0.20 Å⁻¹ apart. The least direct gap is 0.19 eV, at a point near k = (0.38, 0.11, 0.05). Here k is in the reciprocal axes of the conventional cell."]}, "run_times": {"this_calculation": ["VASP, BEEF-vdW single point, 11 runs (8 atoms): from 18 s (250 k-points, light settings) to 2.6 min (250 k-points, spin-polarised, light settings) on 16 vCPUs, summing to 12 min.", "VASP, BEEF-vdW single point, 9 runs (16 atoms, spin-polarised, light settings): from 2.7 min to 6.7 min (both of those: 128 k-points) on 32 vCPUs, summing to 38 min.", "The learned potential PET-OMat, finite-difference Hessian to precondition DFT's relaxation, 2 runs (8 atoms): 8 to 11 s each on 4 vCPUs.", "VASP, BEEF-vdW relaxation, 2 runs (8 atoms, 250 k-points, 4 steps): 3.0 min and 3.5 min (spin-polarised) on 16 vCPUs (AMD EPYC).", "VASP, BEEF-vdW single point with band energies (8 atoms, 250 k-points, bands at 195 k-points): 1.7 min on 16 vCPUs (AMD EPYC).", "Together these used 26 vCPU-hours."]}}